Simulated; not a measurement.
{"formula": "Cr2GaC", "space_group": "P6_3/mmc", "property": "Bader charges", "method": {"name": "r²SCAN, with Bader's analysis of the density", "program": "our DFT code", "known_error": "In our tests on over 100 crystals, our DFT code's and VASP's mean charges of an element differed by 0.01 e in the median, and by about 0.3 e at most, in perchlorates, where our DFT code's match a calculation with all the electrons."}, "notes": ["A Bader charge is not an oxidation state: in a salt it's usually smaller, and in an alloy it also counts how the atoms share the space.", "Our own script averages the atoms' charges, and gives any maximum of the density on a bond between two like atoms of a non-metal or metalloid to those atoms.", "Electrons between the atoms, as in an electride, count as an atom's unless the density has a maximum there.", "The remaining notes are on the crystal's structure and ground state.", "r²SCAN can give a metal moments that are too large, or that the real one lacks, and can choose the wrong order."], "values": {"mean_charges_e": {"Cr": 1.03, "Ga": -0.47, "C": -1.59}, "mean_basin_volumes_Å3": {"Cr": 9.8, "Ga": 17.8, "C": 10.1}}, "structure": {"cell": {"a": 2.963, "c": 12.474}, "sites": [["Cr", "4f", "1/3", "2/3", 0.5834], ["Ga", "2c", "1/3", "2/3", 0.25], ["C", "2a", 0, 0, 0]], "relaxed_in": "r²SCAN", "starting_structure": "a calculated one from the Materials Project"}, "ground_state": {"method": "r²SCAN", "program": "our DFT code", "energy_above_hull_meV_per_atom": 0, "magnetic_order": "antiferromagnetic"}, "run_times": {"this_property": ["Our DFT code, r²SCAN single point with Bader charges (8 atoms, 1,156 k-points, spin-polarised): 38 s on 4 vCPUs (AMD EPYC)."]}}